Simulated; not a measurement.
{"series": "Core levels of the products of the adsorption of WCl6 on bare oxides", "what_changes": "the oxide", "about": "These values are gathered from the members' own records, and the series may have further members that aren't given here. A pair of members is compared in the methods that have both. The methods disagree on it if two put it in opposite orders, each by more than any stated margin, and it's otherwise too close to tell if one is within that margin. Signs are counted likewise. A percentage is null where the mean size is within the margin. Agreement between methods doesn't show that they're right.", "quantities": [{"quantity": "Cl 2p3/2 binding energy from the clean face's vacuum level, in eV", "methods_and_checks": ["Plane-wave PAW DFT in VASP 6.6.1, as the difference of total energies with and without a core hole, corrected on a surface for the hole's periodic images. Each functional takes the same structure, which r²SCAN+rVV10 in our DFT code relaxed, mostly from a learned potential's proposal. Each element's binding energies are tied to one measured line, so the functionals' agreement on their size shows little, and it's their changes between members that test them. The runs have a frozen core, and on our test molecules r²SCAN's 2p shifts of Al, Si, P and S were on average 6 to 7% larger than all-electron PySCF's, by up to 0.6 eV, and some metals' were off by as large a share or more. A small shift whose initial- and final-state parts nearly cancel can be off by a larger one. A member with unlike atoms of an element gives the sort that its note names. Unless the quantity names an element, that atom can be of another element from one member to the next, as the one that binds comes first. Outside metals each face has its own zero, its vacuum level, so a change of binding energy between faces includes that of their potentials, and spectra wouldn't show it as it stands. Members can differ in their site and coverage, and their own records have the known errors."], "members": [{"member": "bare α-Al₂O₃(0001)", "note": "2p3/2 of Cl in Cl5W, bonded to W, and to Al of the surface; the mean of 1 at 203.85 and 1 at 204.81 in r²SCAN; its sort is unchecked against measurements", "r²SCAN": 204.33, "HSE06": 204.35, "PBEsol": 204.31}, {"member": "bare monoclinic ZrO₂(-111)", "note": "2p3/2 of Cl, bonded to 2 Zr of the surface; its sort is unchecked against measurements", "r²SCAN": 203.05, "HSE06": 203.08, "PBEsol": 203.13}, {"member": "bare monoclinic HfO₂(-111)", "note": "2p3/2 of Cl, bonded to 2 Hf of the surface; its sort is unchecked against measurements", "r²SCAN": 203.76, "HSE06": 203.78, "PBEsol": 203.81}], "agreement": {"margin": 0.1, "all methods": {"on_each_member's_sign": {"agree": 3, "disagree": 0}, "on_each_pair's_order": {"agree": 3, "disagree": 0}}, "HSE06 against r²SCAN": {"on_each_member's_sign": {"agree": 3, "disagree": 0}, "on_each_pair's_order": {"agree": 3, "disagree": 0}, "mean_difference": 0.0233, "mean_absolute_difference_as_percent_of_the_mean_size": 0.0, "mean_absolute_difference_in_changes_between_members_as_percent_of_their_mean_size": 0.8}, "PBEsol against r²SCAN": {"on_each_member's_sign": {"agree": 3, "disagree": 0}, "on_each_pair's_order": {"agree": 3, "disagree": 0}, "mean_difference": 0.0367, "mean_absolute_difference_as_percent_of_the_mean_size": 0.0, "mean_absolute_difference_in_changes_between_members_as_percent_of_their_mean_size": 7.8}}}, {"quantity": "shift from free WCl6's Cl bonded to W, in eV", "methods_and_checks": ["Plane-wave PAW DFT in VASP 6.6.1, as the difference of total energies with and without a core hole, corrected on a surface for the hole's periodic images. Each functional takes the same structure, which r²SCAN+rVV10 in our DFT code relaxed, mostly from a learned potential's proposal. Each element's binding energies are tied to one measured line, so the functionals' agreement on their size shows little, and it's their changes between members that test them. The runs have a frozen core, and on our test molecules r²SCAN's 2p shifts of Al, Si, P and S were on average 6 to 7% larger than all-electron PySCF's, by up to 0.6 eV, and some metals' were off by as large a share or more. A small shift whose initial- and final-state parts nearly cancel can be off by a larger one. A member with unlike atoms of an element gives the sort that its note names. Unless the quantity names an element, that atom can be of another element from one member to the next, as the one that binds comes first. Outside metals each face has its own zero, its vacuum level, so a change of binding energy between faces includes that of their potentials, and spectra wouldn't show it as it stands. Members can differ in their site and coverage, and their own records have the known errors."], "members": [{"member": "bare α-Al₂O₃(0001)", "note": "2p3/2 of Cl in Cl5W, bonded to W, and to Al of the surface; the mean of 1 at -1.84 and 1 at -0.89 in r²SCAN; counted from free WCl6's Cl bonded to W; its sort is unchecked against measurements", "r²SCAN": -1.36, "HSE06": -1.38, "PBEsol": -1.37}, {"member": "bare monoclinic ZrO₂(-111)", "note": "2p3/2 of Cl, bonded to 2 Zr of the surface; counted from free WCl6's Cl bonded to W; its sort is unchecked against measurements", "r²SCAN": -2.64, "HSE06": -2.65, "PBEsol": -2.56}, {"member": "bare monoclinic HfO₂(-111)", "note": "2p3/2 of Cl, bonded to 2 Hf of the surface; counted from free WCl6's Cl bonded to W; its sort is unchecked against measurements", "r²SCAN": -1.93, "HSE06": -1.95, "PBEsol": -1.88}], "agreement": {"margin": 0.1, "all methods": {"on_each_member's_sign": {"agree": 3, "disagree": 0}, "on_each_pair's_order": {"agree": 3, "disagree": 0}}, "HSE06 against r²SCAN": {"on_each_member's_sign": {"agree": 3, "disagree": 0}, "on_each_pair's_order": {"agree": 3, "disagree": 0}, "mean_difference": -0.0167, "mean_absolute_difference_as_percent_of_the_mean_size": 0.8, "mean_absolute_difference_in_changes_between_members_as_percent_of_their_mean_size": 0.8}, "PBEsol against r²SCAN": {"on_each_member's_sign": {"agree": 3, "disagree": 0}, "on_each_pair's_order": {"agree": 3, "disagree": 0}, "mean_difference": 0.04, "mean_absolute_difference_as_percent_of_the_mean_size": 2.4, "mean_absolute_difference_in_changes_between_members_as_percent_of_their_mean_size": 7.0}}}, {"quantity": "shift from the substrate's own line, of a surface atom that the species has changed, in eV", "methods_and_checks": ["Plane-wave PAW DFT in VASP 6.6.1, as the difference of total energies with and without a core hole, corrected on a surface for the hole's periodic images. Each functional takes the same structure, which r²SCAN+rVV10 in our DFT code relaxed, mostly from a learned potential's proposal. Each element's binding energies are tied to one measured line, so the functionals' agreement on their size shows little, and it's their changes between members that test them. The runs have a frozen core, and on our test molecules r²SCAN's 2p shifts of Al, Si, P and S were on average 6 to 7% larger than all-electron PySCF's, by up to 0.6 eV, and some metals' were off by as large a share or more. A small shift whose initial- and final-state parts nearly cancel can be off by a larger one. A member with unlike atoms of an element gives the sort that its note names. Unless the quantity names an element, that atom can be of another element from one member to the next, as the one that binds comes first. Outside metals each face has its own zero, its vacuum level, so a change of binding energy between faces includes that of their potentials, and spectra wouldn't show it as it stands. Members can differ in their site and coverage, and their own records have the known errors."], "members": [{"member": "bare α-Al₂O₃(0001)", "note": "1s of surface O bonded to W of the species; its own record has a doubt; its sort is unchecked against measurements. Its energy was slow to settle, probably as electrons drifted into a level that the hole pulls down, so every functional's value may include some or all of that transfer. Its values, but for PBEsol's, are from a second start, which stops sooner, with less transfer of electrons, and where a transfer is real the first may be the better.", "r²SCAN": 1.75, "HSE06": 2.02, "PBEsol": 1.56}, {"member": "bare monoclinic ZrO₂(-111)", "note": "3d5/2 of surface Zr bonded to 6 O, and to Cl of the species; its sort is unchecked against measurements", "r²SCAN": 0.0, "HSE06": 0.01, "PBEsol": -0.02}, {"member": "bare monoclinic HfO₂(-111)", "note": "4f7/2 of surface Hf bonded to 6 O, and to Cl of the species; its sort is unchecked against measurements", "r²SCAN": -0.03, "HSE06": -0.02, "PBEsol": -0.06}], "agreement": {"margin": 0.1, "all methods": {"on_each_member's_sign": {"agree": 1, "disagree": 0, "too_close_to_tell": 2}, "on_each_pair's_order": {"agree": 2, "disagree": 0, "too_close_to_tell": 1}}, "HSE06 against r²SCAN": {"on_each_member's_sign": {"agree": 1, "disagree": 0, "too_close_to_tell": 2}, "on_each_pair's_order": {"agree": 2, "disagree": 0, "too_close_to_tell": 1}, "mean_difference": 0.0967, "mean_absolute_difference_as_percent_of_the_mean_size": 16.3, "mean_absolute_difference_in_changes_between_members_as_percent_of_their_mean_size": 14.6}, "PBEsol against r²SCAN": {"on_each_member's_sign": {"agree": 1, "disagree": 0, "too_close_to_tell": 2}, "on_each_pair's_order": {"agree": 2, "disagree": 0, "too_close_to_tell": 1}, "mean_difference": -0.08, "mean_absolute_difference_as_percent_of_the_mean_size": 13.5, "mean_absolute_difference_in_changes_between_members_as_percent_of_their_mean_size": 9.6}}}, {"quantity": "W 4f7/2 binding energy from the clean face's vacuum level, in eV", "methods_and_checks": ["Plane-wave PAW DFT in VASP 6.6.1, as the difference of total energies with and without a core hole, corrected on a surface for the hole's periodic images. Each functional takes the same structure, which r²SCAN+rVV10 in our DFT code relaxed, mostly from a learned potential's proposal. Each element's binding energies are tied to one measured line, so the functionals' agreement on their size shows little, and it's their changes between members that test them. The runs have a frozen core, and on our test molecules r²SCAN's 2p shifts of Al, Si, P and S were on average 6 to 7% larger than all-electron PySCF's, by up to 0.6 eV, and some metals' were off by as large a share or more. A small shift whose initial- and final-state parts nearly cancel can be off by a larger one. A member with unlike atoms of an element gives the sort that its note names. Unless the quantity names an element, that atom can be of another element from one member to the next, as the one that binds comes first. Outside metals each face has its own zero, its vacuum level, so a change of binding energy between faces includes that of their potentials, and spectra wouldn't show it as it stands. Members can differ in their site and coverage, and their own records have the known errors."], "members": [{"member": "bare monoclinic ZrO₂(-111)", "note": "4f7/2 of W in Cl5W, bonded to 5 Cl, and to O of the surface; its own record has a doubt; its sort is unchecked against measurements. Its energy was slow to settle, probably as electrons drifted into a level that the hole pulls down, so every functional's value may include some or all of that transfer.", "r²SCAN": 41.23, "HSE06": 41.83, "PBEsol": 40.73}, {"member": "bare monoclinic HfO₂(-111)", "note": "4f7/2 of W in Cl5W, bonded to 5 Cl, and to O of the surface; its own record has a doubt; its sort is unchecked against measurements. Its energy was slow to settle, probably as electrons drifted into a level that the hole pulls down, so every functional's value may include some or all of that transfer.", "r²SCAN": 41.07, "HSE06": 41.57, "PBEsol": 40.58}], "agreement": {"margin": 0.1, "all methods": {"on_each_member's_sign": {"agree": 2, "disagree": 0}, "on_each_pair's_order": {"agree": 1, "disagree": 0}}, "HSE06 against r²SCAN": {"on_each_member's_sign": {"agree": 2, "disagree": 0}, "on_each_pair's_order": {"agree": 1, "disagree": 0}, "mean_difference": 0.55, "mean_absolute_difference_as_percent_of_the_mean_size": 1.3, "mean_absolute_difference_in_changes_between_members_as_percent_of_their_mean_size": 62.5}, "PBEsol against r²SCAN": {"on_each_member's_sign": {"agree": 2, "disagree": 0}, "on_each_pair's_order": {"agree": 1, "disagree": 0}, "mean_difference": -0.495, "mean_absolute_difference_as_percent_of_the_mean_size": 1.2, "mean_absolute_difference_in_changes_between_members_as_percent_of_their_mean_size": 6.2}}}, {"quantity": "shift from free WCl6's W bonded to 6 Cl, in eV", "methods_and_checks": ["Plane-wave PAW DFT in VASP 6.6.1, as the difference of total energies with and without a core hole, corrected on a surface for the hole's periodic images. Each functional takes the same structure, which r²SCAN+rVV10 in our DFT code relaxed, mostly from a learned potential's proposal. Each element's binding energies are tied to one measured line, so the functionals' agreement on their size shows little, and it's their changes between members that test them. The runs have a frozen core, and on our test molecules r²SCAN's 2p shifts of Al, Si, P and S were on average 6 to 7% larger than all-electron PySCF's, by up to 0.6 eV, and some metals' were off by as large a share or more. A small shift whose initial- and final-state parts nearly cancel can be off by a larger one. A member with unlike atoms of an element gives the sort that its note names. Unless the quantity names an element, that atom can be of another element from one member to the next, as the one that binds comes first. Outside metals each face has its own zero, its vacuum level, so a change of binding energy between faces includes that of their potentials, and spectra wouldn't show it as it stands. Members can differ in their site and coverage, and their own records have the known errors."], "members": [{"member": "bare monoclinic ZrO₂(-111)", "note": "4f7/2 of W in Cl5W, bonded to 5 Cl, and to O of the surface; counted from free WCl6's W bonded to 6 Cl; its own record has a doubt; its sort is unchecked against measurements. Its energy was slow to settle, probably as electrons drifted into a level that the hole pulls down, so every functional's value may include some or all of that transfer.", "r²SCAN": -1.94, "HSE06": -1.71, "PBEsol": -1.89}, {"member": "bare monoclinic HfO₂(-111)", "note": "4f7/2 of W in Cl5W, bonded to 5 Cl, and to O of the surface; counted from free WCl6's W bonded to 6 Cl; its own record has a doubt; its sort is unchecked against measurements. Its energy was slow to settle, probably as electrons drifted into a level that the hole pulls down, so every functional's value may include some or all of that transfer.", "r²SCAN": -2.1, "HSE06": -1.98, "PBEsol": -2.04}], "agreement": {"margin": 0.1, "all methods": {"on_each_member's_sign": {"agree": 2, "disagree": 0}, "on_each_pair's_order": {"agree": 1, "disagree": 0}}, "HSE06 against r²SCAN": {"on_each_member's_sign": {"agree": 2, "disagree": 0}, "on_each_pair's_order": {"agree": 1, "disagree": 0}, "mean_difference": 0.175, "mean_absolute_difference_as_percent_of_the_mean_size": 8.7, "mean_absolute_difference_in_changes_between_members_as_percent_of_their_mean_size": 68.7}, "PBEsol against r²SCAN": {"on_each_member's_sign": {"agree": 2, "disagree": 0}, "on_each_pair's_order": {"agree": 1, "disagree": 0}, "mean_difference": 0.055, "mean_absolute_difference_as_percent_of_the_mean_size": 2.7, "mean_absolute_difference_in_changes_between_members_as_percent_of_their_mean_size": 6.2}}}]}